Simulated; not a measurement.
{"formula": "LaCuOTe", "space_group": "P4/nmm", "property": "relaxed structure and ground state", "method": {"name": "revPBE", "program": "dft", "in_general": "The crystal is relaxed with density functional theory in a plane-wave PAW code, using revPBE, a GGA functional, with spin. DFT starts from a learned potential's guess (PET-MAD or PET-OMat) where that lies near the starting structure, and from the starting structure too where the guess goes far. A few collinear magnetic orders are tried wherever a moment survives, and the relaxation keeps the starting symmetry unless such an order lowers it. All this is at 0 K, for perfectly ordered crystals, without zero-point energy, spin–orbit coupling, a Hubbard U or long-range dispersion forces.", "caveats": ["Spin–orbit coupling, which is left out, may narrow this gap. In our tests on 257 tellurides, pooled over methods from PBE and r²SCAN to hybrids and G₀W₀, it took 0.2 eV off the gap in the median, and up to 0.6."]}, "values": {"volume_Å3_per_atom": 21.23, "density_g_per_cm3": 6.77, "formation_energy_eV_per_atom": -1.818, "band_gap_eV": 1.26, "least_direct_gap_eV": 1.26, "magnetic_order": "none"}, "structure": {"origin_choice": 2, "cell": {"a": 4.217, "c": 9.551}, "sites": [["La", "2c", 0.25, 0.25, 0.3755], ["Cu", "2a", 0.75, 0.25, 0], ["O", "2b", 0.75, 0.25, 0.5], ["Te", "2c", 0.25, 0.25, 0.8255]], "relaxed_in": "revPBE", "starting_structure": "a calculated one from the Materials Project", "before_relaxation": {"space_group": "P4/nmm", "origin_choice": 2, "cell": {"a": 4.183, "c": 9.385}, "sites": [["La", "2c", 0.25, 0.25, 0.3737], ["Cu", "2a", 0.75, 0.25, 0], ["O", "2b", 0.75, 0.25, 0.5], ["Te", "2c", 0.25, 0.25, 0.8244]]}}, "notes_on_the_results": {"notes": ["Relaxed LaCuOTe: space group P4/nmm, 8 atoms in the primitive cell, 21.23 Å³ per atom, 6.77 g/cm³", "Neighbours: La has 4 O at 2.42 Å and 4 Te at 3.55 Å [LaO₄Te₄ square antiprism; 1 more Te at 4.30 Å]. Cu has 4 Te at 2.69 Å and 4 Cu at 2.98 Å [CuTe₄ tetrahedron, angles 103 to 113°]. O has 4 La at 2.42 Å. Te has 4 Cu at 2.69 Å and 4 La at 3.55 Å. The shortest La–La distance is 3.81 Å.", "Formation energy: −1.818 eV per atom, from double hcp La (space group P6_3/mmc), fcc Cu (space group Fm-3m), O₂ molecules and trigonal Te (space group P3_121).", "Magnetism: no moments survive from a start with parallel spins.", "Band gap (revPBE): 1.26 eV, direct, at Γ. Spin–orbit coupling, which is left out, may narrow this gap. In our tests on 257 tellurides, pooled over methods from PBE and r²SCAN to hybrids and G₀W₀, it took 0.2 eV off the gap in the median, and up to 0.6."]}, "run_times": {"this_calculation": ["revPBE single point, 2 runs (8 atoms): 6 s (64 k-points, spin-polarised) and 6 s (256 k-points) on 4 vCPUs (AMD EPYC).", "revPBE relaxation (8 atoms, 64 k-points, 6 steps): 9 s on 4 vCPUs (AMD EPYC).", "revPBE single point with band energies, 2 runs (8 atoms, 64 k-points): 4 s (bands at 3 k-points) and 6 s (bands at 58 k-points) on 4 vCPUs (AMD EPYC).", "Together these used 2.1 vCPU-minutes."]}}